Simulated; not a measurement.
{"formula": "C16H34Cu2N8O2PtS4", "space_group": "P-1", "property": "electric field gradients and quadrupole couplings", "method": {"name": "r²SCAN+rVV10", "program": "dft", "known_error": "In our tests on 74 crystals, none a known magnet or with a U, 83 quadrupole couplings lay typically 10% from the measured ones, but small ones can be far off, and in four salts with nearly degenerate d orbitals Fe's Mössbauer splittings were mostly 1.6 to 3 times too large."}, "notes": ["The gradients are for atoms at rest. Vzz is the tensor's principal value of largest size. A coupling is the size of eQVzz/h, for the isotope's tabulated quadrupole moment Q (Stone, IAEA, INDC(NDS)-0833, 2021). A site's number counts its element's sites in the structure's order.", "Spin–orbit coupling is left out, which can move the gradients at and beside Pt. In our tests it moved some heavy elements' by next to nothing, and Bi's in Bi₂Se₃ by over half.", "The gradients are those of the magnetic state, whose order, uneven filling of the orbitals or slight distortion can give a site a gradient or an asymmetry that the structure's symmetry forbids. Where it makes a site's atoms differ, the largest is given. An NQR line leaves out the hyperfine field of that order, which would split it.", "Our tests had no ²H, and no ¹⁴N in a molecule. Where water or a CH₃, NH₃ or NH₄ group turns, a measured coupling is an average, and can be far smaller.", "The remaining notes are on the crystal's structure and ground state.", "r²SCAN binds monovalent Cu in oxides too weakly against divalent Cu and the metal, by about 0.1 eV for each Cu atom in our test against measurement. So it makes Cu₂O unstable against CuO and Cu, though the real one is stable.", "Without a U, the gap in r²SCAN+rVV10 of a compound with moments on an open d shell can be several times too narrow.", "r²SCAN+rVV10 can choose the wrong magnetic order, or give one to a crystal that really has none."], "caution": "Some of these results are doubtful; see the notes after them.", "values": {"sites": {"N1": {"Vzz_1e21_V_per_m2": -6.97, "asymmetry": 0.1, "isotope": "14N", "quadrupole_coupling_size_MHz": 3.45, "highest_NQR_line_MHz": 2.67}, "N2": {"Vzz_1e21_V_per_m2": -5.91, "asymmetry": 0.53, "isotope": "14N", "quadrupole_coupling_size_MHz": 2.92, "highest_NQR_line_MHz": 2.58}, "N3": {"Vzz_1e21_V_per_m2": -7.09, "asymmetry": 0.03, "isotope": "14N", "quadrupole_coupling_size_MHz": 3.5, "highest_NQR_line_MHz": 2.65}, "N4": {"Vzz_1e21_V_per_m2": -5.84, "asymmetry": 0.52, "isotope": "14N", "quadrupole_coupling_size_MHz": 2.89, "highest_NQR_line_MHz": 2.54}, "H1": {"Vzz_1e21_V_per_m2": 2.77, "asymmetry": 0.08, "isotope": "2H", "quadrupole_coupling_size_MHz": 0.191, "highest_NQR_line_MHz": 0.147}, "H2": {"Vzz_1e21_V_per_m2": 2.68, "asymmetry": 0.06, "isotope": "2H", "quadrupole_coupling_size_MHz": 0.185, "highest_NQR_line_MHz": 0.141}, "H3": {"Vzz_1e21_V_per_m2": 2.67, "asymmetry": 0.07, "isotope": "2H", "quadrupole_coupling_size_MHz": 0.185, "highest_NQR_line_MHz": 0.142}, "H4": {"Vzz_1e21_V_per_m2": 2.58, "asymmetry": 0.06, "isotope": "2H", "quadrupole_coupling_size_MHz": 0.178, "highest_NQR_line_MHz": 0.136}, "H5": {"Vzz_1e21_V_per_m2": 2.74, "asymmetry": 0.09, "isotope": "2H", "quadrupole_coupling_size_MHz": 0.189, "highest_NQR_line_MHz": 0.146}, "H6": {"Vzz_1e21_V_per_m2": 2.68, "asymmetry": 0.08, "isotope": "2H", "quadrupole_coupling_size_MHz": 0.185, "highest_NQR_line_MHz": 0.143}, "H7": {"Vzz_1e21_V_per_m2": 2.74, "asymmetry": 0.08, "isotope": "2H", "quadrupole_coupling_size_MHz": 0.19, "highest_NQR_line_MHz": 0.146}, "H8": {"Vzz_1e21_V_per_m2": 2.65, "asymmetry": 0.05, "isotope": "2H", "quadrupole_coupling_size_MHz": 0.183, "highest_NQR_line_MHz": 0.14}, "H9": {"Vzz_1e21_V_per_m2": 2.64, "asymmetry": 0.07, "isotope": "2H", "quadrupole_coupling_size_MHz": 0.182, "highest_NQR_line_MHz": 0.14}, "H10": {"Vzz_1e21_V_per_m2": 2.76, "asymmetry": 0.08, "isotope": "2H", "quadrupole_coupling_size_MHz": 0.191, "highest_NQR_line_MHz": 0.147}, "H11": {"Vzz_1e21_V_per_m2": 2.76, "asymmetry": 0.09, "isotope": "2H", "quadrupole_coupling_size_MHz": 0.191, "highest_NQR_line_MHz": 0.147}, "H12": {"Vzz_1e21_V_per_m2": 2.67, "asymmetry": 0.06, "isotope": "2H", "quadrupole_coupling_size_MHz": 0.184, "highest_NQR_line_MHz": 0.141}, "H13": {"Vzz_1e21_V_per_m2": 2.67, "asymmetry": 0.07, "isotope": "2H", "quadrupole_coupling_size_MHz": 0.185, "highest_NQR_line_MHz": 0.142}, "H14": {"Vzz_1e21_V_per_m2": 2.76, "asymmetry": 0.08, "isotope": "2H", "quadrupole_coupling_size_MHz": 0.191, "highest_NQR_line_MHz": 0.147}, "H15": {"Vzz_1e21_V_per_m2": 3.99, "asymmetry": 0.06, "isotope": "2H", "quadrupole_coupling_size_MHz": 0.276, "highest_NQR_line_MHz": 0.211}, "H16": {"Vzz_1e21_V_per_m2": 2.75, "asymmetry": 0.08, "isotope": "2H", "quadrupole_coupling_size_MHz": 0.19, "highest_NQR_line_MHz": 0.146}, "H17": {"Vzz_1e21_V_per_m2": 2.66, "asymmetry": 0.07, "isotope": "2H", "quadrupole_coupling_size_MHz": 0.184, "highest_NQR_line_MHz": 0.141}, "Cu": {"Vzz_1e21_V_per_m2": -8.42, "asymmetry": 0.18, "Vzz_axis": "at 77° to its shortest bond (to O)", "isotope": "63Cu", "quadrupole_coupling_size_MHz": 44.8, "highest_NQR_line_MHz": 22.5}, "Pt": {"Vzz_1e21_V_per_m2": null}, "C1": {"Vzz_1e21_V_per_m2": 3.1, "asymmetry": 0.21}, "C2": {"Vzz_1e21_V_per_m2": 2.55, "asymmetry": 0.18}, "C3": {"Vzz_1e21_V_per_m2": 3.14, "asymmetry": 0.16}, "C4": {"Vzz_1e21_V_per_m2": 2.8, "asymmetry": 0.28}, "C5": {"Vzz_1e21_V_per_m2": -2.95, "asymmetry": 0.02}, "C6": {"Vzz_1e21_V_per_m2": 3.04, "asymmetry": 0.2}, "C7": {"Vzz_1e21_V_per_m2": -2.99, "asymmetry": 0.05}, "C8": {"Vzz_1e21_V_per_m2": 3.15, "asymmetry": 0.08}, "O": {"Vzz_1e21_V_per_m2": 9.87, "asymmetry": 0.72, "isotope": "17O", "quadrupole_coupling_size_MHz": 6.11, "highest_NQR_line_MHz": 1.69}, "S1": {"Vzz_1e21_V_per_m2": 20.5, "asymmetry": 0.8, "isotope": "33S", "quadrupole_coupling_size_MHz": 34.3, "highest_NQR_line_MHz": 18.9}, "S2": {"Vzz_1e21_V_per_m2": 21.0, "asymmetry": 0.8, "isotope": "33S", "quadrupole_coupling_size_MHz": 35.3, "highest_NQR_line_MHz": 19.4}}}, "structure": {"cell": {"a": 8.502, "b": 8.776, "c": 9.904, "alpha": 72.89, "beta": 68.71, "gamma": 89.32}, "sites": [["N", "2i", 0.171, 0.7062, 0.6121], ["N", "2i", 0.3117, 0.7264, 0.1826], ["N", "2i", 0.3763, 0.6366, 0.7859], ["N", "2i", 0.4309, 0.1712, 0.5919], ["H", "2i", 0.0272, 0.5, 0.6364], ["H", "2i", 0.046, 0.5615, 0.8366], ["H", "2i", 0.0676, 0.3184, 0.4057], ["H", "2i", -0.0087, 0.7612, 0.802], ["H", "2i", 0.1084, 0.64, 0.45], ["H", "2i", 0.0822, 0.932, 0.5529], ["H", "2i", 0.2261, 0.4139, 0.9118], ["H", "2i", 0.1823, 0.7154, 0.9492], ["H", "2i", 0.3165, 0.4964, 1.0155], ["H", "2i", 0.2498, 0.8879, 0.4016], ["H", "2i", 0.2956, 0.94, 0.5432], ["H", "2i", 0.2806, 0.8594, 0.7691], ["H", "2i", 0.4451, 0.4086, 0.8772], ["H", "2i", 0.3629, 0.3518, 0.259], ["H", "2i", 0.3854, 0.5851, 0.3457], ["H", "2i", 0.4397, 0.1641, 0.3166], ["H", "2i", 0.4821, 0.26, 0.1193], ["Cu", "2i", 0.3983, 0.6007, 0.5857], ["Pt", "1a", 0, 0, 0], ["C", "2i", 0.0522, 0.6266, 0.5709], ["C", "2i", 0.0969, 0.6873, 0.7768], ["C", "2i", 0.2018, 0.8776, 0.5222], ["C", "2i", 0.2327, 0.7332, 0.8263], ["C", "2i", 0.2931, 0.1806, 0.6718], ["C", "2i", 0.3386, 0.4791, 0.905], ["C", "2i", 0.2891, 0.8541, 0.1178], ["C", "2i", 0.4669, 0.2794, 0.2275], ["O", "2i", 0.3943, 0.5063, 0.4341], ["S", "2i", 0.0958, 0.2064, 0.7691], ["S", "2i", 0.2607, 0.0351, 0.0222]], "relaxed_in": "r²SCAN+rVV10", "starting_structure": "a measured one from the Crystallography Open Database"}, "ground_state": {"method": "r²SCAN+rVV10", "program": "dft", "energy_above_hull_meV_per_atom": 211, "magnetic_order": "ferromagnetic", "kind_of_order_is_decided_in_this_method": false}, "notes_on_the_results": {"notes": ["In 10²¹ V/m², Vzz comes out as +8.66 (asymmetry 0.38) at Pt. That isn't given as a value, since it's what is left of large parts that cancel, on which our codes have disagreed.", "By Löwdin's projections, Cu's d orbitals hold 9.33 electrons, and dxy + dx²−y² − (dxz + dyz)/2 − dz² is −0.53, with z along the axis of Vzz. These counts move charge from anions to cations, so they compare only between sites with like neighbours, and to about 0.03 electron. A positive imbalance makes Vzz more positive, but uneven p orbitals, which aren't counted, often outweigh it.", "Where the asymmetry is near 1, Vzz's sign and axis say little.", "The remaining notes are on the crystal's structure and ground state.", "The crystal's relaxation moved far from the starting structure.", "Its volume ends 8% smaller than in the measured structure from which it began. The calculation leaves out thermal and zero-point expansion.", "The magnetic order is undecided, since the lowest states are too close to rank with confidence.", "The gap depends on the order: in r²SCAN+rVV10 and on the same k-points, another state, with opposed spins and no net moment, has a gap that is 0.06 eV wider."]}, "run_times": {"this_property": ["r²SCAN+rVV10 single point with electric field gradients (67 atoms, 96 k-points, spin-polarised): 2.7 min on 16 vCPUs (AMD EPYC).", "r²SCAN+rVV10 single point (67 atoms, 96 k-points, spin-polarised): 2.7 min on 16 vCPUs (AMD EPYC).", "Together these used 87 vCPU-minutes."]}}